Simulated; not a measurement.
{"formula": "(NH4)6Sb4(SO4)3F12", "space_group": "P3", "property": "the electronic and static permittivities, Born charges and optical vibrations at Γ", "method": {"name": "the dielectric response, starting from the crystal as relaxed in HSE06", "program": "our DFT code", "run_in": "HSE06", "as_run": ["Our DFT code calculated the response to a field and the vibrations at Γ by perturbation theory in HSE06, for the relaxed crystal. The force constants come from a coarser k-mesh than usual, and are corrected by the change that r²SCAN shows between the two."], "by_quantity": ["birefringence: HSE06, of the electrons alone, at long wavelengths; in size", "refractive index: HSE06, of the electrons alone, at long wavelengths"], "in_general": "Perturbation theory gives the electronic permittivity and, except in most magnets, the Born charges. Where it can't take the ground state's functional, another stands in. Harmonic vibrations give the ions' part. Against measurements, r²SCAN's electronic permittivity was typically 5% off (HSE06's 2%), at worst 31% high or 66% low, and the top frequency 3%. Across 120 crystals, r²SCAN's static permittivity was typically 4% off below 20, and 21% above. Our DFT code gives the electrons' response and force constants. A repeat uses VASP. Our own scripts take slopes where runs give only forces or Berry phases, impose symmetry and sum rules, find the modes, and apply Gonze and Lee's formulas."}, "notes": ["Our DFT code calculated the response to a field and the vibrations at Γ by perturbation theory in HSE06, for the relaxed crystal. The force constants come from a coarser k-mesh than usual, and are corrected by the change that r²SCAN shows between the two."], "structure": {"cell": {"a": 17.396, "c": 7.617}, "sites": [["N", "3d", 0.0342, 0.2765, 0], ["N", "3d", 0.0683, 0.481, 0.6853], ["N", "3d", 0.1168, 0.7342, 0.4759], ["N", "3d", 0.2636, 0.2227, 0.7951], ["N", "3d", 0.3899, 0.1122, 0.3566], ["N", "3d", 0.4497, 0.3942, 0.1661], ["H", "3d", 0.0085, 0.5618, 0.1751], ["H", "3d", 0.0422, 0.2478, 0.1106], ["H", "3d", 0.0176, 0.7927, 0.7664], ["H", "3d", 0.0614, 0.2619, 0.8941], ["H", "3d", 0.0656, 0.4776, 0.5496], ["H", "3d", 0.0681, 0.6716, 0.51], ["H", "3d", 0.0811, 0.5417, 0.7307], ["H", "3d", 0.0661, 0.3443, 0.0192], ["H", "3d", 0.1166, 0.4684, 0.7279], ["H", "3d", 0.0861, 0.7711, 0.451], ["H", "3d", 0.1491, 0.7332, 0.365], ["H", "3d", 0.161, 0.7617, 0.5774], ["H", "3d", 0.2558, 0.1634, 0.7522], ["H", "3d", 0.2738, 0.2282, 0.9292], ["H", "3d", 0.2842, 0.0319, 0.9776], ["H", "3d", 0.3172, 0.2729, 0.7297], ["H", "3d", 0.3339, 0.1118, 0.3135], ["H", "3d", 0.3888, 0.0544, 0.3219], ["H", "3d", 0.3902, 0.3356, 0.1752], ["H", "3d", 0.3932, 0.1179, 0.4904], ["H", "3d", 0.4454, 0.1647, 0.3048], ["H", "3d", 0.4247, -0.0079, 0.7307], ["H", "3d", 0.4912, 0.3983, 0.2668], ["H", "3d", 0.4797, 0.3986, 0.0481], ["Sb", "1a", 0, 0, 0.0012], ["Sb", "1b", "1/3", "2/3", 0.4748], ["Sb", "1c", "2/3", "1/3", 0.3852], ["Sb", "3d", 0.0224, 0.1568, 0.5154], ["Sb", "3d", 0.2143, 0.7152, 0.9649], ["Sb", "3d", 0.4986, 0.1899, 0.8757], ["S", "3d", 0.1296, 0.507, 0.2272], ["S", "3d", 0.1984, 0.1692, 0.2489], ["S", "3d", 0.4906, 0.3507, 0.618], ["O", "3d", 0.0142, 0.8165, 0.4237], ["O", "3d", 0.0268, 0.8773, 0.1346], ["O", "3d", 0.0494, 0.4467, 0.3257], ["O", "3d", 0.1304, 0.4677, 0.054], ["O", "3d", 0.13, 0.5917, 0.1977], ["O", "3d", 0.2057, 0.088, 0.2745], ["O", "3d", 0.2097, 0.5235, 0.3242], ["O", "3d", 0.2811, 0.2387, 0.1711], ["O", "3d", 0.4097, 0.3554, 0.5904], ["O", "3d", 0.4672, 0.2559, 0.6266], ["O", "3d", 0.5326, 0.3935, 0.7871], ["O", "3d", 0.5532, 0.394, 0.4714], ["F", "3d", 0.0613, 0.2632, 0.3789], ["F", "3d", 0.0999, 0.6396, 0.8503], ["F", "3d", 0.0989, 0.0256, 0.8409], ["F", "3d", 0.1062, 0.236, 0.6995], ["F", "3d", 0.1528, 0.7596, 0.1025], ["F", "3d", 0.1993, 0.4294, 0.7767], ["F", "3d", 0.2369, 0.6499, 0.6349], ["F", "3d", 0.245, 0.0629, 0.6303], ["F", "3d", 0.3848, 0.1711, 0.9669], ["F", "3d", 0.4268, 0.0936, 0.7135], ["F", "3d", 0.4755, 0.0932, 0.0385], ["F", "3d", 0.5645, 0.267, 0.2307]], "relaxed_in": "HSE06", "starting_structure": "one from the Crystallography Open Database (Waskowska and Lis, Acta Crystallographica C (39,1983-), 1988), to which we added H by geometry, and in which we moved one misplaced Sb site"}, "values": {"electronic_permittivity": 2.35, "static_permittivity": 9.9, "refractive_index": 1.534, "birefringence": 0.008, "lowest_optical_vibration_at_Γ_in_cm⁻¹": 23, "highest_vibration_at_Γ_without_the_longitudinal_shift_in_cm⁻¹": 3503, "highest_vibration_at_Γ_with_the_longitudinal_shift_in_cm⁻¹": 3506}, "notes_on_the_results": {"notes": ["Electronic permittivity ε∞, with the ions held: 2.35 in the plane of a and b and 2.37 along c, with a mean of 2.35. Well below the gap and above the vibrations, the mean gives a refractive index of 1.534, and the birefringence is 0.008, with the higher index for a field along c.", "Born charges in e, as means over directions, with their range over an element's sites: N −0.66 to −0.56, H +0.41 to +0.59, Sb +3.43 to +3.61, S +3.62 to +3.65, O −1.68 to −1.56, F −1.21 to −1.00.", "Static permittivity, with the ions free and the cell held: 10.4 in the plane of a and b and 8.72 along c, with a mean of 9.87. Of the 7.51 that the ions add to the mean, 0.29 comes from the vibration at 76 cm⁻¹ (kinetic energy 45% O, 16% F, 14% Sb and 12% N). The lowest vibration that adds 0.1 or more is at 23 cm⁻¹ (40% Sb, 32% F and 19% O), and adds 0.20. The polar vibrations' mean frequency, weighted by what each adds and taken over inverse squares, is 71 cm⁻¹.", "Optical vibrations at Γ, without the longitudinal shift, run from 23 to 3503 cm⁻¹, and number 546. The lowest one's kinetic energy is 40% Sb, 32% F and 19% O, and the highest one's 92% H. With the field that a long polar wave brings, the highest frequency in any direction is 3506 cm⁻¹."]}, "run_times": {"this_calculation": ["Our DFT code, HSE06 DFPT Γ-point phonons with their ground state (183 atoms, 3 k-points): 11 h on 32 vCPUs (Intel Xeon).", "Our DFT code, r²SCAN DFPT Γ-point phonons with their ground state, 2 runs (183 atoms): 59 min (3 k-points) and 7.4 h (9 k-points) on 16 vCPUs.", "Our DFT code, HSE06 single point (183 atoms, 2 k-points): 3.1 min on 16 vCPUs (AMD EPYC).", "Our DFT code, HSE06 DFPT permittivity and Born charges with their ground state (183 atoms, 2 k-points): 1.9 h on 32 vCPUs (Intel Xeon).", "Together these used 536 vCPU-hours."]}}